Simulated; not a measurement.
{"formula": "RbUOsO6", "space_group": "Imma", "property": "effective masses", "method": {"name": "r²SCAN without spin–orbit coupling or phonons, as the bare bands' conductivity masses, averaged over each edge's carriers at 300 K", "program": "The DFT code and BoltzTraP2 26.3.1", "known_error": "We have no test on magnets or on f bands, whose masses depend strongly on the functional."}, "notes": ["A carrier's mass is the harmonic mean over directions.", "The distance to the next band is the least at one k-point, among the states within 0.1 eV of the edge.", "The moments are held in their order, which a real crystal may have lost at 300 K. Another order, even of nearly the same energy, can halve or double a heavy mass.", "In reality an actinide's 5f bands are much changed by spin–orbit coupling and by correlation, which are left out, so the figures for any edge that is made of them are only a rough guide.", "Coordinates of k are in the reciprocal axes of the conventional cell.", "The remaining notes are on the crystal's structure and ground state.", "The ground state's two gaps alone don't show whether spin–orbit coupling has inverted the bands.", "With spin–orbit coupling a gap in r²SCAN is usually too narrow, unless the bands are inverted, so it needn't be nearer the real one than the gap without.", "The magnetic orders were compared without spin–orbit coupling, which is strong on Os, and can change which is lowest.", "r²SCAN can choose the wrong magnetic order, or give one to a crystal that really has none."], "caution": "Some of these results are doubtful; see the notes after them.", "structure": {"cell": {"a": 7.28, "b": 7.826, "c": 10.552}, "sites": [["Rb", "4e", 0, 0.25, 0.595], ["U", "4a", 0, 0, 0], ["Os", "4c", 0.25, 0.25, 0.25], ["O", "4e", 0, 0.25, 0.2934], ["O", "4e", 0, 0.25, 0.9225], ["O", "16j", 0.2063, 0.0736, 0.1229]], "relaxed_in": "r²SCAN", "starting_structure": "a calculated one from the Alexandria database"}, "values": {"electron_mass_mₑ": 2.8, "electron_masses_by_direction_mₑ": {"along c": 1.7, "along a": 3.3, "along b": 6.0}, "electron_density_of_states_mass_mₑ": 4.6, "effective_density_of_conduction_states_at_300_K_per_cm3": 2.5e+20, "conduction_bottom_at": "zone-boundary point k = (0, 0, 1)", "distance_to_the_next_conduction_band_of_its_spin_eV": 0.13, "hole_mass_mₑ": 1.0, "hole_masses_by_direction_mₑ": {"along a": 0.38, "along c": 5.4, "along b": 9.6}, "hole_density_of_states_mass_mₑ": 4.6, "effective_density_of_valence_states_at_300_K_per_cm3": 2.5e+20, "valence_top_at": "near k = (0.43, 0.04, 0.14)", "distance_to_the_next_valence_band_of_its_spin_eV": 0.04}, "ground_state": {"method": "r²SCAN", "program": "dft", "energy_above_hull_meV_per_atom": 8, "magnetic_order": "antiferromagnetic"}, "notes_on_the_results": {"notes": ["The gap of these bands, 0.55 eV, is well under HSE06's, 1.66, but HSE06 can overstate the gaps of such compounds, so either may be the nearer.", "The real crystal may be a metal, without these band edges.", "The remaining notes are on the crystal's structure and ground state.", "Without a U, the gap in r²SCAN of a compound with moments on an open d shell can be several times too narrow."]}, "run_times": {"this_property": ["r²SCAN single point with band energies, 7 runs (18 atoms, 5×5×5 k-mesh, spin-polarised): from 20 s (bands at 268 k-points) to 1.7 min (bands at 320 k-points) on 16 vCPUs, summing to 4.9 min.", "BoltzTraP2, band interpolation and Boltzmann transport (18 atoms, 16 bands, 779 irreducible k-points): 33 s on 4 vCPUs (AMD EPYC).", "Together these used 81 vCPU-minutes."]}}